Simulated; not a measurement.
{"material": "amorphous Si₃N₄", "defect": "Fe in place of Si", "method": "These results are calculated by density functional theory, in the hybrid HSE06 unless a key names another functional. The film is modelled by 6 periodic cells, with no surface, which were chosen from 32 for a low energy, a wide gap and few dangling bonds. First learned NEP potentials quenched them from the melt at about 20 K/ps and a chosen density, with springs against gas molecules, and the learned PET-MAD-S 1.6 annealed those. r²SCAN then aged each by keeping whichever of over 100 local disturbances lowered it, and r²SCAN+rVV10 relaxed it to zero stress. Plain r²SCAN then relaxed its atoms once more. Each site is a random Si atom of a cell. The film only relaxes about the defect, and isn't melted or annealed with it, so an impurity that was there during growth may be bonded otherwise. Our plane-wave PAW DFT code relaxed each charge at fixed volume and spin, first in r²SCAN (500 eV) from distorted starts and from the neighbouring charges' structures, and then in HSE06 (450 eV) from the best of those, at Γ. Spin–orbit coupling and zero-point motion are left out. Charged cells have Kumagai and Oba's correction, and vertical levels that of Gake et al., both in our own code, with the film's dielectric constants from perturbation theory in r²SCAN, at Γ in one to three of its cells.", "known_error": "In our tests, mostly on vacancies, H and main-group guests in oxides and nitrides, a site's thermodynamic level in HSE06 moved by 0.05 eV in VASP at the same structures (root mean square), by 0.2 in a cell four times as large, and by 0.2 with 60% more starts, which moved a mean of six sites by 0.1. Most hardly moved, and a few by 1 eV or more. Those starts moved HSE06's vertical levels by 0.4 eV, and formation energies in both HSE06 and r²SCAN by 0.2, apart from two sites in Si₃N₄. Where we compared them, HSE06's gaps of such cells lay from about 1.5 eV under measured ones (SiO₂ and AlN) to about 1 over (Nb₂O₅), so whether a level near an edge is in a real film's gap isn't settled.", "check_against_measurements": "We found no measured level of an identified defect in an amorphous nitride. In HSE06, eleven vertical levels in amorphous oxides were 0.9 eV from measured absorption, photoemission and detrapping energies (root mean square), which misses our bar of 0.6, though an absorption also has the attraction that these leave out. The error in a change was 1.2 eV, against 2.1 for predicting none. HSE06's thermodynamic levels in two silicate glasses failed against redox potentials in melts: under 80% of pairs were in order, and changes were worse than predicting none. A melt compensates each charge and these cells don't, and the errors follow the defect's charge, by about 1 eV for each unit.", "warnings": [], "definitions": "A level is the Fermi level at which two relaxed charges are equal in energy, whatever barrier lies between them. A vertical level keeps the atoms of its first charge, and has no attraction between electron and hole. Each method's edges are its own highest filled and lowest empty levels of the same cell with nothing added. They can be tail states, and they and the film's own traps can lie on the miscoordinated atoms that a fast quench leaves. U is the level at which a charge gains an electron less that at which it loses one. It is given only at sites where every carrier is on or beside the defect, and the spin on the Fe changes in both steps with no bond between anions made or broken, so its mean needn't be the difference of the mean levels. A carrier counts as spread if under about half of it lies in a sphere of 15 atoms' volume. So small a cell can't hold a shallow, hydrogen-like state. A state with no unpaired electron is spin-restricted. Each method has its own state of each charge, which is the lowest that it found, except that one with a spread carrier has to be 0.7 eV lower to count, and one with a carrier trapped elsewhere 0.5 eV. Charges that weren't tried can be lower, as the film itself can trap further carriers. A bond is any contact within 0.45 Å of the covalent radii's sum that no third atom bridges at over 80°. Formation energies have the Fermi level at the method's own valence edge, and exchange atoms with bcc Fe and Si. They leave out what the glass itself gained, where undoing the defect shows a gain. If the Fe held all the change, its formal valence would be the charge plus 4. An atom's spin or share is that in its Voronoi cell.", "charges_tried": ["+1", "0", "−1", "−2", "−3"], "site": "2 of 6", "place_angstrom": [0.19, 9.79, 5.16], "bonds_of_the_Si_that_was_there_in_r2scan": "N at 1.72, N at 1.74, N at 1.75, N at 1.76 Å", "the_host_cells_atoms_by_number_of_bonds_in_r2scan": {"N": {"2": 1, "3": 60, "4": 3}, "Si": {"4": 46, "5": 2}}, "structure_before_relaxing_made_from_the_r2scan_host": {"lattice_angstrom": [[10.619, -0.158, -0.106], [-0.158, 10.69, -0.141], [-0.106, -0.141, 10.479]], "positions_angstrom": {"N1": [0.55, 4.46, 7.62], "N2": [4.6, 6.64, 1.6], "N3": [0.06, 0.04, 9.48], "N4": [8.17, 7.61, 5.54], "N5": [5.01, 1.41, 7.91], "N6": [9.99, 6.92, 7.73], "N7": [3.79, 0.19, 2.84], "N8": [1.54, 6.43, 2.78], "N9": [5.34, 2.45, 2.53], "N10": [9.63, 4.79, 9.61], "N11": [8.57, 9.39, 0.23], "N12": [2.85, 2.61, 3.83], "N13": [8.96, 4.4, 1.33], "N14": [6.06, 8.9, 1.23], "N15": [9.39, 5.34, 3.94], "N16": [0.97, 1.73, 7.36], "N17": [8.9, 1.53, 7.37], "N18": [7.3, 2.91, 9.3], "N19": [1.65, 4.62, 5.12], "N20": [2.07, 8.1, 8.61], "N21": [0.48, 9.07, 1.73], "N22": [0.34, 3.34, 2.8], "N23": [2.88, 5.61, 7.9], "N24": [4.03, 3.67, 6.18], "N25": [1.42, 6.94, 6.08], "N26": [4.28, 9.87, 5.14], "N27": [3.47, 9.45, 0.34], "N28": [5.15, 1.53, 4.97], "N29": [1.36, 10.52, 4.1], "N30": [-0.05, 8.21, 4.43], "N31": [8.09, 2.64, 3.16], "N32": [10.11, 2.69, 4.92], "N33": [9.4, 1.93, 0.3], "N34": [3.03, 3.09, 8.62], "N35": [6.72, 2.96, 6.47], "N36": [8.3, 8.12, 2.8], "N37": [1.63, 1.11, 1.49], "N38": [6.93, 7.29, 7.66], "N39": [3.98, 5.3, 3.74], "N40": [2.85, 8.22, 4.15], "N41": [4.43, 7.19, 9.51], "N42": [4.89, 9.41, 8.45], "N43": [5.58, 4.73, 8.1], "N44": [5.77, 7.71, 4.06], "N45": [2.2, 6.57, 0.4], "N46": [4.1, 1.62, 0.25], "N47": [9.72, 0.06, 5.54], "N48": [6.36, 5.55, 5.37], "N49": [7.35, 0.08, 9.34], "N50": [6.81, -0.2, 6.52], "N51": [6.74, 5.3, 2.7], "N52": [0.83, 9.57, 6.78], "N53": [9.88, 0.44, 2.74], "N54": [7.0, 0.95, 1.13], "N55": [2.98, 3.95, 1.55], "N56": [4.83, 7.48, 6.45], "N57": [7.17, 5.92, -0.07], "N58": [9.87, 6.99, 0.83], "N59": [8.34, 4.55, 7.32], "N60": [5.41, 4.22, 0.36], "N61": [8.78, 9.35, 7.65], "N62": [2.68, 0.18, 8.81], "N63": [6.59, 10.54, 3.47], "N64": [0.72, 2.88, 10.04], "Si65": [4.62, 8.1, 0.63], "Si66": [0.58, 10.62, 2.52], "Si67": [3.36, 0.32, 1.18], "Si68": [1.91, 2.86, 2.38], "Si69": [5.16, 2.37, 6.41], "Si70": [6.01, 0.01, 8.06], "Si71": [3.22, 4.07, 4.69], "Si72": [8.54, 7.73, 7.23], "Si73": [5.89, 0.03, 5.09], "Si74": [6.84, 1.52, 2.72], "Si75": [4.31, 8.19, 5.04], "Si76": [7.69, 1.59, 10.31], "Si77": [8.51, -0.06, 6.72], "Si78": [5.98, 5.63, 1.19], "Si79": [5.6, 5.83, 3.87], "Si80": [3.21, 9.35, 9.07], "Si81": [0.13, 4.29, 4.31], "Si82": [1.45, 7.29, 4.33], "Si83": [6.7, 8.83, 2.92], "Si84": [3.69, 1.57, 9.02], "Si85": [9.71, 1.98, 3.33], "Si86": [8.93, 9.93, 9.21], "Si87": [9.95, 3.58, 0.15], "Si88": [8.23, 4.39, 2.87], "Si89": [1.65, 5.39, 6.66], "Si90": [4.47, 3.08, 1.15], "Si91": [3.94, 4.32, 7.79], "Si92": [1.3, 3.11, 8.44], "Si93": [10.22, 1.64, 6.21], "Si94": [6.99, 10.07, 0.37], "Si95": [4.25, 1.71, 3.57], "Si96": [9.39, 8.5, 1.46], "Si97": [3.05, 5.73, 2.02], "Si98": [9.09, 7.19, 4.14], "Si99": [6.51, 7.19, 5.89], "Si100": [0.37, 1.46, 0.15], "Si101": [1.14, 0.17, 8.07], "Si102": [8.85, 5.76, 0.32], "Si103": [7.93, 2.86, 7.65], "Si104": [2.77, 6.66, 9.3], "Si105": [0.94, 7.31, 1.36], "Si106": [5.31, 7.75, 8.09], "Si107": [6.71, 4.64, 6.7], "Si108": [2.96, 9.94, 4.0], "Si109": [6.38, 4.36, 9.57], "Si110": [0.9, 7.96, 7.35], "Si111": [9.78, 5.19, 8.0], "Fe112": [0.19, 9.79, 5.16]}}, "gap_in_hse06_ev": 4.48, "gap_in_r2scan_ev": 3.59, "levels": [{"charges": "+1/0", "above_valence_edge_in_hse06_ev": 0.82, "below_conduction_edge_in_hse06_ev": 3.66, "above_valence_edge_in_r2scan_ev": 0.09, "notes_on_hse06": ["Here a carrier lies mainly on the film's atoms beyond the defect's first neighbours at charge 0, in a trap that the film has anyway or that the defect made."]}, {"charges": "0/−1", "above_valence_edge_in_hse06_ev": 0.8, "below_conduction_edge_in_hse06_ev": 3.68, "above_valence_edge_in_r2scan_ev": 0.17, "notes_on_hse06": ["Here a carrier lies mainly on the film's atoms beyond the defect's first neighbours at charge 0, in a trap that the film has anyway or that the defect made."]}, {"charges": "−1/−2", "above_valence_edge_in_hse06_ev": 2.77, "below_conduction_edge_in_hse06_ev": 1.7, "above_valence_edge_in_r2scan_ev": 2.47}, {"charges": "−2/−3", "above_valence_edge_in_hse06_ev": 3.88, "below_conduction_edge_in_hse06_ev": 0.6, "above_valence_edge_in_r2scan_ev": 3.18, "notes_on_hse06": ["Here a carrier lies mainly on the film's atoms beyond the defect's first neighbours at charge −3, in a trap that the film has anyway or that the defect made."]}, {"charges": "+1/−1", "above_valence_edge_in_hse06_ev": 0.81, "below_conduction_edge_in_hse06_ev": 3.67, "above_valence_edge_in_r2scan_ev": 0.13}], "vertical_levels": [{"from_charge": "+1", "to_charge": "0", "above_valence_edge_in_hse06_ev": 1.95, "below_conduction_edge_in_hse06_ev": 2.53}, {"from_charge": "−1", "to_charge": "−2", "above_valence_edge_in_hse06_ev": 3.39, "below_conduction_edge_in_hse06_ev": 1.09}, {"from_charge": "−2", "to_charge": "−1", "above_valence_edge_in_hse06_ev": 2.14, "below_conduction_edge_in_hse06_ev": 2.33}], "states_in_hse06": [{"charge": "+1", "unpaired_electrons": 5, "carriers": "on or beside the defect", "lowest_of_the_charges_tried_at_fermi_levels": "below 0.81 eV", "formation_energy_in_r2scan_ev": 4.31, "correction_included_in_hse06_ev": 0.31, "bonds_of_the_added_Fe": "N at 1.86, N at 1.92, N at 2.03, N at 2.30 Å", "new_bonds_between_anions": ["N25–N30 at 1.50 Å"], "atoms_with_most_spin": [{"atom": "Fe112", "spin": 4.14}, {"atom": "N29", "spin": 0.23, "from_the_added_atom_angstrom": 1.9, "bonds": "Si at 1.67, Si at 1.72, Fe at 1.86 Å"}, {"atom": "N52", "spin": 0.19, "from_the_added_atom_angstrom": 1.9, "bonds": "Si at 1.69, Si at 1.70, Fe at 1.92 Å"}], "other_minima": [{"uncorrected_energy_over_this_in_hse06_ev": 0.36, "unpaired_electrons": 5, "carriers": "some trapped elsewhere in the film"}, {"uncorrected_energy_over_this_in_hse06_ev": 0.99, "unpaired_electrons": 5, "carriers": "some trapped elsewhere in the film"}, {"uncorrected_energy_over_this_in_hse06_ev": 1.0, "unpaired_electrons": 3, "carriers": "some trapped elsewhere in the film"}, {"uncorrected_energy_over_this_in_hse06_ev": 1.02, "unpaired_electrons": 5}, {"uncorrected_energy_over_this_in_hse06_ev": 1.37, "unpaired_electrons": 3}], "unpaired_electrons_tried_in_either_method": [1, 3, 5], "starts": {"HSE06": 7, "r²SCAN": 18}, "largest_force_ev_per_angstrom": 0.041, "relaxed_positions_of_atoms_that_moved_over_0.15_angstrom": {"N2": [4.52, 6.58, 1.43], "N4": [8.35, 7.55, 5.59], "N6": [9.93, 7.02, 8.03], "N8": [1.69, 6.38, 2.37], "N10": [9.71, 4.68, 9.82], "N13": [8.7, 4.26, 1.41], "N15": [9.28, 5.17, 3.91], "N19": [1.57, 4.99, 4.85], "N20": [2.11, 8.22, 8.46], "N22": [0.44, 3.67, 2.35], "N23": [2.81, 5.74, 7.6], "N25": [0.89, 7.08, 6.08], "N29": [1.42, 10.39, 3.94], "N30": [0.34, 7.45, 4.73], "N31": [7.98, 2.44, 3.41], "N32": [10.33, 2.66, 4.76], "N36": [8.45, 8.09, 2.92], "N39": [3.95, 5.5, 4.02], "N40": [2.94, 8.06, 4.13], "N45": [2.1, 6.54, 0.02], "N47": [9.51, 0.38, 5.38], "N51": [6.61, 5.19, 2.75], "N52": [0.65, 9.69, 6.82], "N55": [3.09, 3.97, 1.43], "N59": [8.3, 4.63, 7.51], "Si68": [1.95, 2.94, 2.21], "Si77": [8.46, 0.11, 6.72], "Si81": [0.07, 4.25, 3.99], "Si82": [1.89, 6.73, 4.0], "Si85": [9.38, 1.43, 3.86], "Si87": [10.1, 3.56, 0.58], "Si88": [8.06, 4.21, 2.96], "Si89": [1.42, 5.51, 6.57], "Si93": [10.26, 1.82, 6.24], "Si97": [2.96, 5.72, 1.37], "Si98": [9.19, 6.92, 4.22], "Si102": [8.77, 5.64, 0.41], "Si104": [2.79, 6.76, 9.02], "Si105": [0.9, 7.3, 1.14], "Si108": [2.98, 9.8, 3.92], "Si110": [0.73, 8.13, 7.46], "Si111": [9.76, 5.23, 8.24], "Fe112": [0.04, 9.72, 5.01]}}, {"charge": "0", "unpaired_electrons": 6, "carriers": "some trapped elsewhere in the film", "formation_energy_in_r2scan_ev": 4.4, "bonds_of_the_added_Fe": "N at 1.91, N at 1.91, N at 1.91, N at 2.03 Å", "atoms_with_most_spin": [{"atom": "Fe112", "spin": 4.1}, {"atom": "N53", "spin": 0.68, "from_the_added_atom_angstrom": 3.0, "bonds": "Si at 1.71, Si at 1.73 Å"}, {"atom": "N29", "spin": 0.21, "from_the_added_atom_angstrom": 1.9, "bonds": "Si at 1.69, Si at 1.70, Fe at 1.91 Å"}, {"atom": "N30", "spin": 0.2, "from_the_added_atom_angstrom": 1.9, "bonds": "Si at 1.68, Si at 1.71, Fe at 1.91 Å"}], "other_minima": [{"uncorrected_energy_over_this_in_hse06_ev": 0.28, "unpaired_electrons": 4}, {"uncorrected_energy_over_this_in_hse06_ev": 0.55, "unpaired_electrons": 4, "carriers": "on or beside the defect"}, {"uncorrected_energy_over_this_in_hse06_ev": 0.82, "unpaired_electrons": 2, "carriers": "on or beside the defect"}], "unpaired_electrons_tried_in_either_method": [0, 2, 4, 6], "starts": {"HSE06": 4, "r²SCAN": 21}, "largest_force_ev_per_angstrom": 0.028, "relaxed_positions_of_atoms_that_moved_over_0.15_angstrom": {"N10": [9.74, 4.67, 9.83], "N13": [8.73, 4.22, 1.42], "N22": [0.46, 3.65, 2.41], "N29": [1.36, 10.53, 3.95], "N30": [-0.06, 7.99, 4.23], "N31": [7.95, 2.47, 3.41], "N32": [10.25, 2.69, 4.8], "N33": [9.51, 1.83, 0.52], "N47": [9.49, 0.38, 5.32], "N58": [9.85, 6.86, 0.97], "N59": [8.32, 4.6, 7.51], "Si81": [0.14, 4.29, 4.07], "Si85": [9.33, 1.53, 3.9], "Si87": [10.16, 3.54, 0.62], "Si88": [8.12, 4.25, 2.98], "Si93": [10.28, 1.81, 6.25], "Si102": [8.82, 5.62, 0.44], "Si111": [9.79, 5.19, 8.22], "Fe112": [0.04, 9.71, 5.06]}}, {"charge": "−1", "unpaired_electrons": 5, "carriers": "on or beside the defect", "lowest_of_the_charges_tried_at_fermi_levels": "above 0.81 eV and below 2.77 eV", "formation_energy_in_r2scan_ev": 4.57, "correction_included_in_hse06_ev": 0.07, "bonds_of_the_added_Fe": "N at 1.91, N at 1.93, N at 1.97, N at 2.01 Å", "atoms_with_most_spin": [{"atom": "Fe112", "spin": 4.11}, {"atom": "N29", "spin": 0.2, "from_the_added_atom_angstrom": 1.9, "bonds": "Si at 1.67, Si at 1.71, Fe at 1.91 Å"}, {"atom": "N30", "spin": 0.18, "from_the_added_atom_angstrom": 1.9, "bonds": "Si at 1.68, Si at 1.70, Fe at 1.93 Å"}, {"atom": "N52", "spin": 0.15, "from_the_added_atom_angstrom": 2.0, "bonds": "Si at 1.69, Si at 1.69, Fe at 1.97 Å"}], "unpaired_electrons_tried_in_either_method": [1, 3, 5], "starts": {"HSE06": 2, "r²SCAN": 16}, "largest_force_ev_per_angstrom": 0.033, "relaxed_positions_of_atoms_that_moved_over_0.15_angstrom": {"N10": [9.73, 4.69, 9.83], "N13": [8.74, 4.25, 1.42], "N22": [0.46, 3.65, 2.41], "N29": [1.43, 10.54, 3.96], "N30": [-0.06, 8.0, 4.22], "N31": [7.99, 2.45, 3.41], "N32": [10.26, 2.65, 4.79], "N47": [9.48, 0.38, 5.4], "N58": [9.85, 6.89, 0.97], "N59": [8.31, 4.61, 7.51], "Si77": [8.46, 0.09, 6.74], "Si81": [0.14, 4.26, 4.07], "Si85": [9.36, 1.44, 3.88], "Si87": [10.14, 3.55, 0.6], "Si88": [8.14, 4.23, 2.99], "Si93": [10.26, 1.81, 6.26], "Si102": [8.82, 5.64, 0.45], "Si111": [9.79, 5.2, 8.21], "Fe112": [0.02, 9.76, 4.98]}}, {"charge": "−2", "unpaired_electrons": 4, "carriers": "on or beside the defect", "lowest_of_the_charges_tried_at_fermi_levels": "above 2.77 eV and below 3.88 eV", "formation_energy_in_r2scan_ev": 7.04, "correction_included_in_hse06_ev": 0.57, "bonds_of_the_added_Fe": "N at 1.99, N at 2.00, N at 2.02, N at 2.05 Å", "atoms_with_most_spin": [{"atom": "Fe112", "spin": 3.59}], "unpaired_electrons_tried_in_either_method": [0, 2, 4], "starts": {"HSE06": 1, "r²SCAN": 21}, "largest_force_ev_per_angstrom": 0.043, "relaxed_positions_of_atoms_that_moved_over_0.15_angstrom": {"N10": [9.73, 4.7, 9.82], "N13": [8.73, 4.25, 1.41], "N15": [9.31, 5.18, 3.93], "N22": [0.46, 3.65, 2.39], "N29": [1.42, 10.54, 3.95], "N30": [-0.05, 7.9, 4.12], "N31": [7.99, 2.44, 3.41], "N32": [10.28, 2.64, 4.77], "N47": [9.45, 0.4, 5.38], "N58": [9.86, 6.89, 0.96], "N59": [8.31, 4.61, 7.51], "Si68": [1.96, 2.9, 2.24], "Si77": [8.46, 0.09, 6.72], "Si81": [0.13, 4.25, 4.07], "Si85": [9.37, 1.42, 3.86], "Si87": [10.14, 3.55, 0.59], "Si88": [8.14, 4.21, 2.98], "Si98": [9.08, 7.04, 4.06], "Si102": [8.83, 5.65, 0.44], "Si111": [9.79, 5.21, 8.21], "Fe112": [-0.04, 9.68, 5.0]}}, {"charge": "−3", "unpaired_electrons": 5, "carriers": "some trapped elsewhere in the film", "lowest_of_the_charges_tried_at_fermi_levels": "above 3.88 eV", "formation_energy_in_r2scan_ev": 10.22, "correction_included_in_hse06_ev": 1.33, "bonds_of_the_added_Fe": "N at 1.99, N at 2.00, N at 2.02, N at 2.05 Å", "atoms_with_most_spin": [{"atom": "Fe112", "spin": 3.59}, {"atom": "Si94", "spin": 0.54, "from_the_added_atom_angstrom": 5.9, "bonds": "N at 1.76, N at 1.76, N at 1.77, N at 2.16 Å"}], "unpaired_electrons_tried_in_either_method": [1, 3, 5], "starts": {"HSE06": 2, "r²SCAN": 25}, "largest_force_ev_per_angstrom": 0.034, "relaxed_positions_of_atoms_that_moved_over_0.15_angstrom": {"N10": [9.73, 4.71, 9.83], "N13": [8.74, 4.27, 1.41], "N14": [6.02, 8.82, 1.4], "N15": [9.31, 5.17, 3.93], "N17": [8.98, 1.68, 7.39], "N22": [0.46, 3.66, 2.38], "N29": [1.44, 10.51, 3.95], "N30": [-0.03, 7.88, 4.14], "N31": [7.99, 2.42, 3.37], "N32": [10.29, 2.63, 4.75], "N47": [9.46, 0.4, 5.38], "N49": [7.49, 0.25, 9.19], "N59": [8.31, 4.61, 7.52], "Si68": [1.96, 2.89, 2.24], "Si74": [6.78, 1.38, 2.68], "Si77": [8.46, 0.12, 6.74], "Si81": [0.13, 4.25, 4.05], "Si85": [9.37, 1.41, 3.85], "Si87": [10.13, 3.55, 0.58], "Si88": [8.13, 4.21, 2.98], "Si93": [10.27, 1.79, 6.22], "Si94": [6.84, 9.92, 0.29], "Si97": [3.05, 5.73, 1.87], "Si98": [9.1, 7.04, 4.06], "Si102": [8.82, 5.66, 0.45], "Si111": [9.79, 5.21, 8.21], "Fe112": [-0.04, 9.68, 5.0]}}]}